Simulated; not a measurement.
{"formula": "Tl3UCl6", "space_group": "P2_1/c", "property": "electric field gradients and quadrupole couplings", "method": {"name": "r²SCAN+U (U = 1 eV on uranium)", "program": "dft", "known_error": "In our tests on 74 crystals, none a known magnet or with a U, 83 quadrupole couplings lay typically 10% from the measured ones, but small ones can be far off, and in four salts with nearly degenerate d orbitals Fe's Mössbauer splittings were mostly 1.6 to 3 times too large."}, "notes": ["The gradients are for atoms at rest. Vzz is the tensor's principal value of largest size. A coupling is the size of eQVzz/h, for the isotope's tabulated quadrupole moment Q (Stone, IAEA, INDC(NDS)-0833, 2021). A site's number counts its element's sites in the structure's order.", "Spin–orbit coupling is left out, which can move the gradients at and beside Tl and U. In our tests it moved some heavy elements' by next to nothing, and Bi's in Bi₂Se₃ by over half.", "We haven't compared a gradient at Tl1 and Tl2 with measurement, so the known error doesn't cover it.", "The gradients are those of the magnetic state, whose order, uneven filling of the orbitals or slight distortion can give a site a gradient or an asymmetry that the structure's symmetry forbids. Where it makes a site's atoms differ, the largest is given. An NQR line leaves out the hyperfine field of that order, which would split it.", "The remaining notes are on the crystal's structure and ground state.", "The ground state's moments on uranium are the spins alone, without the orbital moments that spin–orbit coupling brings. The real moments on uranium, and their order, may be quite different, or they may vanish.", "In our tests on UO₂, CeO₂ and CeF₃, the gap in r²SCAN+U was about 1 to 3 eV too narrow (against the measured gaps in Chen and Kaltsoyannis, J. Phys. Chem. C 126, 11426, 2022; Lukens et al., Chemical Science, 2023; and Itoh et al., Journal of Luminescence, 2009).", "With spin–orbit coupling a gap in r²SCAN+U is usually too narrow, so it needn't be nearer the real one than the gap without.", "r²SCAN+U can choose the wrong magnetic order, or give one to a crystal that really has none."], "caution": "Some of these results are doubtful; see the notes after them.", "values": {"sites": {"Tl1": {"Vzz_1e21_V_per_m2": -4.79, "asymmetry": 0.82}, "Tl2": {"Vzz_1e21_V_per_m2": 4.76, "asymmetry": 0.29}, "U": {"Vzz_1e21_V_per_m2": null}, "Cl1": {"Vzz_1e21_V_per_m2": 1.94, "asymmetry": 0.15, "Vzz_axis": "at 18° to its shortest bond (to U)", "isotope": "35Cl", "quadrupole_coupling_size_MHz": 3.84, "highest_NQR_line_MHz": 1.93}, "Cl2": {"Vzz_1e21_V_per_m2": 3.35, "asymmetry": 0.43, "Vzz_axis": "towards a neighbouring U", "isotope": "35Cl", "quadrupole_coupling_size_MHz": 6.62, "highest_NQR_line_MHz": 3.41}, "Cl3": {"Vzz_1e21_V_per_m2": -2.77, "asymmetry": 0.13, "Vzz_axis": "at 78° to its shortest bond (to U)", "isotope": "35Cl", "quadrupole_coupling_size_MHz": 5.47, "highest_NQR_line_MHz": 2.74}}}, "structure": {"cell": {"a": 7.441, "b": 8.348, "c": 12.576, "beta": 121.2}, "sites": [["Tl", "2a", 0, 0, 0], ["Tl", "4e", 0.2013, 0.0804, 0.736], ["U", "2d", 0.5, 0, 0.5], ["Cl", "4e", 0.1426, 0.1631, 0.4547], ["Cl", "4e", 0.2593, 0.7232, 0.4166], ["Cl", "4e", 0.4119, 0.0697, 0.2623]], "relaxed_in": "r²SCAN+U (U = 1 eV on uranium)", "starting_structure": "a calculated one from the Alexandria database"}, "ground_state": {"method": "r²SCAN+U", "program": "dft", "energy_above_hull_meV_per_atom": 31, "magnetic_order": "ferromagnetic", "kind_of_order_is_decided_in_this_method": false}, "notes_on_the_results": {"notes": ["In 10²¹ V/m², Vzz comes out as −3.83 (asymmetry 0.72) at U. That isn't given as a value, since the f shell may be partly filled, and this calculation can't be relied on for which of its orbitals are filled.", "By Löwdin's projections, Cl1's p orbital along the axis of Vzz holds 1.77 electrons, and the two across it 1.83 each on average; Cl2's p orbital along the axis of Vzz holds 1.76 electrons, and the two across it 1.85 each on average; Cl3's p orbital along the axis of Vzz holds 1.86 electrons, and the two across it 1.79 each on average. These counts move charge from anions to cations, so they compare only between sites with like neighbours, and to about 0.03 electron. In our tests an imbalance of under 0.2 electron followed the gradient poorly.", "Where the asymmetry is near 1, Vzz's sign and axis say little.", "The remaining notes are on the crystal's structure and ground state.", "The magnetic order is undecided, since the lowest states are too close to rank with confidence. The spins lie 7.4 Å or more apart and hardly couple, so they would be paramagnetic at all but the lowest temperatures.", "The electrons with a U may settle in several states, and this is the lowest that a search found in this cell."]}, "run_times": {"this_property": ["r²SCAN+U single point with electric field gradients (20 atoms, 60 k-points, spin-polarised): 47 s on 16 vCPUs (Intel Xeon).", "r²SCAN+U single point (20 atoms, 60 k-points, spin-polarised): 1.9 min on 16 vCPUs (Intel Xeon).", "Together these used 42 vCPU-minutes."]}}